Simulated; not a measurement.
{"formula": "NaCrNpO6", "space_group": "C2/c", "property": "relaxed structure and formation energy", "method": {"name": "r²SCAN", "program": "dft", "known_error": "On compounds of Pa to Cm in our tests, with or without rVV10, it missed over 50 measured formation enthalpies by 0.07 to 0.08 eV per atom and 147 volumes by 2.2% on average."}, "notes": ["A learned potential took the relaxation's first steps, and DFT finished it. No distortion of lower symmetry was looked for, except any that an order of spins or orbitals brings, so the crystal may be unstable against one.", "The values with spin–orbit coupling rest on a further run, with no atom moved and the spins started along c. All the others leave it out. With Pa to Cm we haven't tested the coupling's effect on the formation energy against measurement, and it can differ much between functionals and between programs.", "The hull is built from a list of measured and predicted phases of these elements, in the same method. Most of those were relaxed by a learned potential and then loosely by DFT, which in a few left the potential's cell as it was.", "In our tests the cohesive energies of 22 transition metals missed by 0.4 eV per atom on average, and a compound carries its elements' errors in proportion.", "In our tests the cohesive energies of Th to Cm missed by up to 1 eV per atom.", "A label such as O1 counts that element's sites, in the structure's order.", "Our list of phases has no other structure of this formula, so none was compared.", "Neptunium has no stable isotope, so this crystal is radioactive.", "r²SCAN can choose the wrong magnetic order, or give one to a crystal that really has none."], "caution": "Some of these results are doubtful; see the notes after them.", "values": {"formation_energy_eV_per_atom": -2.347, "energy_above_hull_meV_per_atom": 150, "cohesive_energy_eV_per_atom": 5.23, "band_gap_eV": 0.28, "gap_is_direct": true, "least_direct_gap_eV": 0.28, "density_g_per_cm3": 5.68, "volume_Å3_per_atom": 13.26, "magnetic_order": "ferromagnetic", "kind_of_order_is_decided_in_this_method": false, "net_moment_μB_per_formula_unit": 2.0, "formation_energy_with_spin_orbit_eV_per_atom": -2.39, "band_gap_with_spin_orbit_eV": 0.24, "dimensions_of_bonding": 3, "is_polar": false, "nearest_neighbours_Å": {"Cr–O": 1.77, "Np–O": 1.94, "Na–O": 2.38}, "neighbours": {"Na": "6 O (2 at 2.38, 2 at 2.44 and 2 at 2.45 Å) [NaO₆ octahedron]", "Cr": "6 O (2 at 1.77, 2 at 1.97 and 2 at 2.01 Å) [CrO₆ octahedron, uneven bonds, angles 76 to 101°]", "Np": "6 O (2 at 1.94, 2 at 1.96 and 2 at 2.15 Å) [NpO₆ octahedron, uneven bonds, angles 75 to 97°]", "O1": "1 Np at 1.94 Å, 1 Cr at 2.01 Å and 1 Na at 2.44 Å", "O2": "1 Cr at 1.77 Å, 1 Np at 2.15 Å and 1 Na at 2.38 Å", "O3": "1 Np at 1.96 Å, 1 Cr at 1.97 Å and 1 Na at 2.45 Å"}, "shortest_distances_of_other_pairs_Å": {"Cr–Np": 3.02, "Na–Cr": 3.76, "Na–Np": 3.89}, "lowest_mixture_of_other_formulas": [{"formula": "NaCr3O8", "space_group": "C2/m", "share_of_atoms": 0.444, "formation_energy_eV_per_atom": -2.023, "structure_is_from": "the Materials Project"}, {"formula": "Na2Np2O7", "space_group": "C2/m", "share_of_atoms": 0.407, "formation_energy_eV_per_atom": -2.841, "structure_is_by_analogy": true}, {"formula": "NpO3", "space_group": "I4/mcm", "share_of_atoms": 0.148, "formation_energy_eV_per_atom": -2.971, "structure_is_by_analogy": true}], "energy_above_that_mixture_meV_per_atom": 150}, "structure": {"cell": {"a": 5.394, "b": 8.905, "c": 9.939, "beta": 91.13}, "sites": [["Na", "4a", 0, 0, 0], ["Cr", "4e", 0, 0.3167, 0.25], ["Np", "4e", 0, 0.6634, 0.25], ["O", "8f", 0.1302, 0.4953, 0.3539], ["O", "8f", 0.1611, 0.1908, 0.3583], ["O", "8f", 0.1886, 0.1839, 0.8504]], "relaxed_in": "r²SCAN", "before_relaxation": {"source": "a calculated one from the Alexandria database", "space_group": "P-31c", "cell": {"a": 5.329, "c": 10.263}, "sites": [["Na", "2b", 0, 0, 0], ["Cr", "2c", "1/3", "2/3", 0.25], ["Np", "2d", "2/3", "1/3", 0.25], ["O", "12i", 0.0077, 0.374, 0.1477]]}}, "notes_on_the_results": {"notes": ["The crystal's relaxation began in space group P-31c with 18 atoms in the primitive cell, and didn't keep that symmetry.", "Through its 6 O, Na shares corners with 6 Cr and 6 Np. Through its 6 O, Cr shares edges with 3 Np, and corners with 6 Na. Through its 6 O, Np shares edges with 3 Cr, and corners with 6 Na.", "The formation energy is relative to bcc Na, antiferromagnetic bcc Cr, α-Np and O₂ molecules.", "The magnetic order is undecided, since the lowest states are too close to rank with confidence.", "The starting structure's symmetry leaves electrons in a partly filled degenerate level, so strains that split it were tried too, and led to this state.", "The band gap is direct, at Γ. Both edges of the gap belong to the majority spin.", "Spin–orbit coupling changes the gap by at most a third, and on average narrows the direct gaps by under a third of the least one, so the bands are taken not to be inverted by it.", "Without a U, the gap in r²SCAN of a compound with moments on an open d shell can be several times too narrow."]}, "run_times": {"relaxation_and_ground_state": ["The learned potential PET-OMat, first guess at the structure, which DFT may not use (18 atoms): 11 s on 4 vCPUs (Intel Xeon).", "r²SCAN single point, 3 runs (18 atoms): from 32 s (150 k-points, light settings) to 58 s (75 k-points, spin-polarised, light settings) on 4 vCPUs (Intel Xeon), summing to 2.3 min.", "r²SCAN single point, 30 runs (spin-polarised): from 13 s (18 atoms, 150 k-points, light settings) to 2.1 min (36 atoms, 96 k-points, light settings) on 16 vCPUs, summing to 22 min.", "r²SCAN relaxation, 3 runs (spin-polarised): from 1.8 min (18 atoms, 196 k-points, 7 steps) to 6.9 min (36 atoms, 54 k-points, 13 steps) on 16 vCPUs (Intel Xeon), summing to 15 min.", "r²SCAN single point with band energies, 3 runs (18 atoms, spin-polarised): from 23 s (48 k-points, bands at 12 k-points) to 59 s (180 k-points, bands at 5 k-points) on 16 vCPUs (Intel Xeon), summing to 2.1 min.", "r²SCAN+SOC single point with band energies, 2 runs (18 atoms, 48 k-points): 85 s (bands at 12 k-points) and 4.9 min (with a search for the band edges over many further k-points) on 16 vCPUs.", "Together these used 12 vCPU-hours."]}}